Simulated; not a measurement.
{"material": "amorphous Hf₀.₈P₀.₂O₂.₁ on Ge", "family": "amorphous insulators on silicon, germanium and other cubic channels", "design": {"channel": "Ge", "host": "Hf", "guest": "P", "share": 0.2, "nitrogen": 0}, "what": "one periodic stack of amorphous Hf₀.₈P₀.₂O₂.₁ and Ge(001), with two interfaces", "formula": "Hf32Ge88O100P8", "method": "A stack is periodic, with two abrupt interfaces on Ge(001), and has no native oxide, interlayer, hydrogen or fixed charge. The insulator has just enough extra anions to take the electrons of the faces' cut bonds. The insulator was melted and quenched between the faces by the learned potential PET-MAD, with every mass set to 25 u, under restraints that keep the channel whole, its back bonds free of anions, the anions apart and the film unpolarised. Then r²SCAN relaxed it for up to about eight steps at one k-point, with the channel's inner planes held, and lined up the two sides by the potentials at their atoms. The insulator's edges are medians over 6 cells of the glass alone, which PET-MAD quenched and r²SCAN relaxed. They are from PBE0 with 1/ε∞ of exact exchange, in one snapshot of PET-MAD's zero-point and 300 K vibrations. The channel's edges are HSE06's at r²SCAN's lattice, with the valence edge raised as spin–orbit coupling raises r²SCAN's. The code is our DFT code, but for the channel's lattice and spin–orbit shift and the glass's ε∞, which are VASP's.", "check_against_measurements": {"summary": "This method failed its check, against internal photoemission from one group on 12 channels and photoemission from seven groups on silicon. Between channels, a change in the insulator's conduction edge over the channel's valence edge was 0.68 eV off (root mean square), where 0.5 was allowed and predicting no change gives 0.70. A change of insulator was 0.69 eV off for electrons, against 0.64, and 0.87 for holes, against 0.92. Without silica, both were about twice as far off as predicting no change. Against internal photoemission, the conduction edges of insulators other than silica lay 0.5 eV too low on silicon, on average, and 0.5 eV too high on germanium. Barriers for holes were 0.7 eV too high on average, and Al₂O₃'s and HfO₂'s on silicon 0.9 to 2.3 eV too high. Nine of the alloy channels weren't compared, SiGe among them. The channel's gap, which the barrier for electrons subtracts, is unchecked, as are the density, the permittivity and the bonds.", "properties": {}}, "caveats": ["The potential feels no long-range field, and it sets where the ions near the interface end up, and so the interface's dipole. Melting eight pairs again in r²SCAN moved their mean barriers by up to 0.7 eV, and the standard errors leave that out.", "A stack has a gap if r²SCAN gives it over 0.3 eV at its one k-point. The others are averaged in, and the mean is unsound if they are the majority.", "By our own rule, a cell is partly crystallised if its cations' strongest Bragg peak is over half a perfect crystal's. Glassy ones have 0.15 to 0.4 of it, and some lie between.", "The hybrid's gaps of these glasses can miss those of real films by about 2 eV either way. Silica's is 9.9 eV against a measured 8.9 (Afanas'ev and Stesmans, 2000)."], "against_photoemission": "This very pair wasn't compared. In the check's HfO₂ on Ge, the insulator's conduction edge over the channel's valence edge is 0.52 eV above one group's measured value, and the barrier for holes is within 0.1 eV of what follows from that group's gap of the insulator. This design may miss by another amount.", "this_stack": {"electron_barrier_ev": 3.118, "hole_barrier_ev": 3.221, "r2scan_gap_at_one_k_point_ev": 0.487}, "mean_of_all_stacks": {"electron_barrier_ev": 3.07, "hole_barrier_ev": 3.269, "percent_with_a_gap": 90.0}, "partly_crystallised": false, "strongest_bragg_peak_of_the_cations": 0.376, "mean_atom_of_the_channel_faces": {"bonds_to_insulator_anions": 2.0, "bonds_to_insulator_cations": 0.0, "bonds_along_the_face": 0.0, "share_with_under_four_bonds": 0.125}, "largest_force_left_ev_angstrom": 0.138, "quench_ps": 13.8, "structure_from_learned_potential": {"lattice_angstrom": [[11.361, 0.0, 0.0], [0.0, 11.361, 0.0], [0.0, 0.0, 33.472]], "sites_fractional": [["Ge", 0.0057, 0.0166, 0.4246], ["Ge", 0.2236, 0.213, 0.4129], ["Ge", 0.0048, 0.5027, 0.4243], ["Ge", 0.2088, 0.7191, 0.4179], ["Ge", 0.5301, 0.9761, 0.431], ["Ge", 0.7249, 0.2188, 0.4443], ["Ge", 0.5102, 0.5382, 0.4223], ["Ge", 0.7488, 0.7245, 0.4243], ["Ge", 0.1217, 0.375, 0.3796], ["Ge", 0.3878, 0.1002, 0.3858], ["Ge", 0.108, 0.8722, 0.3806], ["Ge", 0.3668, 0.6281, 0.3765], ["Ge", 0.6236, 0.3653, 0.3907], ["Ge", 0.8605, 0.1353, 0.3863], ["Ge", 0.6402, 0.8675, 0.3807], ["Ge", 0.8757, 0.6128, 0.3793], ["Ge", 0.9931, 0.2448, 0.3405], ["Ge", 0.2462, 0.9935, 0.341], ["Ge", 0.9918, 0.7462, 0.3382], ["Ge", 0.2495, 0.4956, 0.3374], ["Ge", 0.4982, 0.248, 0.3434], ["Ge", 0.7544, 0.0031, 0.3402], ["Ge", 0.5013, 0.7536, 0.3389], ["Ge", 0.7408, 0.4896, 0.3415], ["Ge", 0.125, 0.125, 0.297], ["Ge", 0.375, 0.375, 0.297], ["Ge", 0.125, 0.625, 0.297], ["Ge", 0.375, 0.875, 0.297], ["Ge", 0.625, 0.125, 0.297], ["Ge", 0.875, 0.375, 0.297], ["Ge", 0.625, 0.625, 0.297], ["Ge", 0.875, 0.875, 0.297], ["Ge", 0.0, 0.0, 0.2546], ["Ge", 0.25, 0.25, 0.2546], ["Ge", 0.0, 0.5, 0.2546], ["Ge", 0.25, 0.75, 0.2546], ["Ge", 0.5, 0.0, 0.2546], ["Ge", 0.75, 0.25, 0.2546], ["Ge", 0.5, 0.5, 0.2546], ["Ge", 0.75, 0.75, 0.2546], ["Ge", 0.125, 0.375, 0.2121], ["Ge", 0.375, 0.125, 0.2121], ["Ge", 0.125, 0.875, 0.2121], ["Ge", 0.375, 0.625, 0.2121], ["Ge", 0.625, 0.375, 0.2121], ["Ge", 0.875, 0.125, 0.2121], ["Ge", 0.625, 0.875, 0.2121], ["Ge", 0.875, 0.625, 0.2121], ["Ge", 0.0, 0.25, 0.1697], ["Ge", 0.25, 0.0, 0.1697], ["Ge", 0.0, 0.75, 0.1697], ["Ge", 0.25, 0.5, 0.1697], ["Ge", 0.5, 0.25, 0.1697], ["Ge", 0.75, 0.0, 0.1697], ["Ge", 0.5, 0.75, 0.1697], ["Ge", 0.75, 0.5, 0.1697], ["Ge", 0.125, 0.125, 0.1273], ["Ge", 0.375, 0.375, 0.1273], ["Ge", 0.125, 0.625, 0.1273], ["Ge", 0.375, 0.875, 0.1273], ["Ge", 0.625, 0.125, 0.1273], ["Ge", 0.875, 0.375, 0.1273], ["Ge", 0.625, 0.625, 0.1273], ["Ge", 0.875, 0.875, 0.1273], ["Ge", 0.9977, 0.0031, 0.0832], ["Ge", 0.2559, 0.2457, 0.0808], ["Ge", 0.0013, 0.495, 0.0829], ["Ge", 0.256, 0.7462, 0.0858], ["Ge", 0.4991, 0.0016, 0.0829], ["Ge", 0.7566, 0.2447, 0.0844], ["Ge", 0.5079, 0.4893, 0.0838], ["Ge", 0.7518, 0.754, 0.0846], ["Ge", 0.1243, 0.3651, 0.0369], ["Ge", 0.3894, 0.1285, 0.0343], ["Ge", 0.1429, 0.8835, 0.045], ["Ge", 0.3813, 0.6179, 0.0446], ["Ge", 0.6461, 0.3783, 0.0405], ["Ge", 0.9014, 0.1502, 0.0392], ["Ge", 0.6378, 0.8869, 0.0417], ["Ge", 0.8824, 0.6335, 0.0434], ["Ge", 0.0954, 0.2302, 0.9768], ["Ge", 0.2786, 0.9712, 0.9941], ["Ge", 0.0372, 0.7446, 0.0039], ["Ge", 0.2373, 0.5213, 0.9993], ["Ge", 0.5391, 0.2423, 0.9929], ["Ge", 0.7529, 0.0352, 0.0009], ["Ge", 0.4985, 0.7576, 0.0056], ["Ge", 0.7576, 0.5308, 0.9938], ["O", 0.5847, 0.5713, 0.6205], ["Hf", 0.6236, 0.7626, 0.7399], ["O", 0.0317, 0.9803, 0.7596], ["O", 0.192, 0.8783, 0.5611], ["O", 0.5975, 0.0748, 0.6541], ["O", 0.6156, 0.0984, 0.4463], ["Hf", 0.8671, 0.6697, 0.6918], ["Hf", 0.3435, 0.2926, 0.7551], ["O", 0.0541, 0.5269, 0.771], ["O", 0.9429, 0.7677, 0.6504], ["O", 0.2765, 0.7057, 0.8971], ["O", 0.4837, 0.0086, 0.7861], ["O", 0.0483, 0.7489, 0.523], ["O", 0.6199, 0.6434, 0.4366], ["O", 0.0477, 0.443, 0.9284], ["O", 0.9585, 0.2568, 0.9476], ["Hf", 0.9, 0.8532, 0.5117], ["O", 0.4472, 0.7504, 0.7514], ["O", 0.6449, 0.13, 0.9739], ["Hf", 0.3872, 0.6054, 0.8565], ["O", 0.4521, 0.2809, 0.8691], ["Hf", 0.6423, 0.4687, 0.7923], ["O", 0.6582, 0.9757, 0.8526], ["O", 0.4288, 0.6027, 0.6916], ["Hf", 0.6033, 0.5978, 0.9196], ["O", 0.8055, 0.7042, 0.748], ["O", 0.7352, 0.6332, 0.8803], ["O", 0.7622, 0.6715, 0.9626], ["O", 0.4677, 0.1856, 0.7259], ["O", 0.8105, 0.5486, 0.8104], ["O", 0.2597, 0.9056, 0.7961], ["O", 0.522, 0.6016, 0.8133], ["O", 0.7039, 0.7818, 0.6837], ["O", 0.4642, 0.2966, 0.9517], ["O", 0.4658, 0.5046, 0.8972], ["Hf", 0.4119, 0.7273, 0.489], ["O", 0.2642, 0.1402, 0.7505], ["Hf", 0.898, 0.0879, 0.7399], ["O", 0.6488, 0.1943, 0.8901], ["O", 0.2368, 0.4834, 0.8747], ["O", 0.4205, 0.568, 0.4641], ["Hf", 0.0785, 0.9626, 0.9241], ["O", 0.7928, 0.968, 0.9546], ["Hf", 0.583, 0.5154, 0.6764], ["O", 0.8244, 0.7662, 0.5654], ["O", 0.33, 0.6124, 0.6057], ["O", 0.515, 0.9022, 0.7055], ["O", 0.911, 0.0086, 0.6867], ["O", 0.5118, 0.7144, 0.9537], ["Hf", 0.1401, 0.8456, 0.7509], ["O", 0.4614, 0.8098, 0.6391], ["O", 0.782, 0.2632, 0.6762], ["O", 0.4959, 0.8761, 0.4686], ["O", 0.1129, 0.6111, 0.4387], ["O", 0.8432, 0.0348, 0.7988], ["Hf", 0.8515, 0.3756, 0.712], ["O", 0.9286, 0.4186, 0.4559], ["O", 0.9403, 0.9302, 0.888], ["Hf", 0.4047, 0.5785, 0.7579], ["Hf", 0.3904, 0.027, 0.7399], ["Hf", 0.8521, 0.7775, 0.9264], ["O", 0.8502, 0.7939, 0.8289], ["O", 0.5072, 0.9719, 0.9262], ["O", 0.6543, 0.852, 0.7888], ["Hf", 0.1328, 0.5528, 0.7161], ["O", 0.1252, 0.1175, 0.4358], ["O", 0.0558, 0.7989, 0.8023], ["P", 0.2159, 0.6515, 0.6259], ["Hf", 0.6509, 0.0428, 0.7958], ["O", 0.9624, 0.9634, 0.4708], ["Hf", 0.6616, 0.0235, 0.9126], ["Hf", 0.9693, 0.9412, 0.8264], ["P", 0.1851, 0.192, 0.8384], ["O", 0.7054, 0.8424, 0.9037], ["O", 0.2672, 0.6991, 0.5292], ["O", 0.0224, 0.7176, 0.7289], ["Hf", 0.1432, 0.5926, 0.9133], ["O", 0.0686, 0.1333, 0.8308], ["P", 0.5823, 0.2653, 0.858], ["O", 0.3675, 0.9094, 0.8624], ["Hf", 0.626, 0.2, 0.6928], ["P", 0.2673, 0.9562, 0.8383], ["P", 0.159, 0.7499, 0.548], ["P", 0.742, 0.8681, 0.5738], ["Hf", 0.9378, 0.6708, 0.7881], ["O", 0.8365, 0.4071, 0.9091], ["O", 0.989, 0.3896, 0.8433], ["O", 0.6446, 0.4821, 0.9608], ["O", 0.2073, 0.2408, 0.8799], ["O", 0.5498, 0.3513, 0.6761], ["O", 0.1613, 0.5582, 0.6525], ["O", 0.7113, 0.098, 0.7388], ["O", 0.245, 0.6832, 0.7318], ["O", 0.3812, 0.8493, 0.9862], ["O", 0.9518, 0.2495, 0.7361], ["O", 0.5981, 0.5815, 0.741], ["O", 0.2759, 0.7934, 0.4562], ["O", 0.2652, 0.4364, 0.7325], ["O", 0.9683, 0.5122, 0.697], ["Hf", 0.6101, 0.9042, 0.6515], ["O", 0.5045, 0.6945, 0.5372], ["O", 0.8116, 0.7673, 0.4693], ["O", 0.4731, 0.406, 0.7733], ["O", 0.2312, 0.2603, 0.9553], ["O", 0.1619, 0.0969, 0.552], ["O", 0.2756, 0.4968, 0.9486], ["O", 0.5095, 0.7335, 0.8777], ["O", 0.0769, 0.0772, 0.9672], ["O", 0.7587, 0.5299, 0.6823], ["O", 0.2331, 0.7633, 0.6499], ["O", 0.779, 0.94, 0.6129], ["O", 0.9827, 0.954, 0.5609], ["P", 0.93, 0.388, 0.9406], ["O", 0.1498, 0.9405, 0.862], ["O", 0.1294, 0.68, 0.5887], ["Hf", 0.6734, 0.7905, 0.8468], ["O", 0.2914, 0.5687, 0.8059], ["O", 0.1035, 0.9924, 0.6183], ["Hf", 0.8901, 0.5221, 0.8647], ["O", 0.2205, 0.2942, 0.808], ["O", 0.7246, 0.3733, 0.7518], ["O", 0.6411, 0.3861, 0.8483], ["O", 0.0055, 0.8323, 0.9584], ["O", 0.0402, 0.6053, 0.844], ["O", 0.7487, 0.9428, 0.536], ["Hf", 0.4905, 0.6864, 0.5942], ["Hf", 0.9458, 0.9315, 0.6372], ["Hf", 0.3359, 0.3456, 0.9149], ["O", 0.5948, 0.1988, 0.8178], ["O", 0.8883, 0.4413, 0.9807], ["O", 0.964, 0.6493, 0.9097], ["Hf", 0.13, 0.4631, 0.8216], ["O", 0.2698, 0.9118, 0.7142], ["O", 0.6178, 0.8346, 0.5897], ["P", 0.1096, 0.9947, 0.5718], ["Hf", 0.3712, 0.7763, 0.6926], ["Hf", 0.4031, 0.8356, 0.9193], ["O", 0.1374, 0.6414, 0.9779], ["O", 0.2863, 0.0937, 0.8327], ["O", 0.2493, 0.9362, 0.9396]]}, "structure_after_r2scan": {"lattice_angstrom": [[11.361, 0.0, 0.0], [0.0, 11.361, 0.0], [0.0, 0.0, 33.472]], "sites_fractional": [["Ge", 0.0033, 0.0209, 0.4274], ["Ge", 0.2212, 0.212, 0.412], ["Ge", 0.0034, 0.4999, 0.4247], ["Ge", 0.205, 0.7184, 0.4205], ["Ge", 0.5278, 0.9787, 0.4311], ["Ge", 0.7205, 0.2172, 0.4491], ["Ge", 0.5134, 0.5418, 0.4246], ["Ge", 0.7506, 0.7279, 0.4253], ["Ge", 0.1217, 0.3756, 0.3792], ["Ge", 0.3885, 0.1022, 0.3855], ["Ge", 0.1073, 0.874, 0.3821], ["Ge", 0.3666, 0.6307, 0.3781], ["Ge", 0.6291, 0.3638, 0.391], ["Ge", 0.8568, 0.1409, 0.3875], ["Ge", 0.6399, 0.8698, 0.3815], ["Ge", 0.8768, 0.6156, 0.38], ["Ge", 0.9928, 0.2435, 0.3408], ["Ge", 0.245, 0.9941, 0.3416], ["Ge", 0.9932, 0.7475, 0.3386], ["Ge", 0.2512, 0.4971, 0.3381], ["Ge", 0.5007, 0.2502, 0.3434], ["Ge", 0.7564, 0.0045, 0.3406], ["Ge", 0.5022, 0.7532, 0.3398], ["Ge", 0.7418, 0.4916, 0.3421], ["Ge", 0.125, 0.125, 0.297], ["Ge", 0.375, 0.375, 0.297], ["Ge", 0.125, 0.625, 0.297], ["Ge", 0.375, 0.875, 0.297], ["Ge", 0.625, 0.125, 0.297], ["Ge", 0.875, 0.375, 0.297], ["Ge", 0.625, 0.625, 0.297], ["Ge", 0.875, 0.875, 0.297], ["Ge", 0.0, 0.0, 0.2546], ["Ge", 0.25, 0.25, 0.2546], ["Ge", 0.0, 0.5, 0.2546], ["Ge", 0.25, 0.75, 0.2546], ["Ge", 0.5, 0.0, 0.2546], ["Ge", 0.75, 0.25, 0.2546], ["Ge", 0.5, 0.5, 0.2546], ["Ge", 0.75, 0.75, 0.2546], ["Ge", 0.125, 0.375, 0.2121], ["Ge", 0.375, 0.125, 0.2121], ["Ge", 0.125, 0.875, 0.2121], ["Ge", 0.375, 0.625, 0.2121], ["Ge", 0.625, 0.375, 0.2121], ["Ge", 0.875, 0.125, 0.2121], ["Ge", 0.625, 0.875, 0.2121], ["Ge", 0.875, 0.625, 0.2121], ["Ge", 0.0, 0.25, 0.1697], ["Ge", 0.25, 0.0, 0.1697], ["Ge", 0.0, 0.75, 0.1697], ["Ge", 0.25, 0.5, 0.1697], ["Ge", 0.5, 0.25, 0.1697], ["Ge", 0.75, 0.0, 0.1697], ["Ge", 0.5, 0.75, 0.1697], ["Ge", 0.75, 0.5, 0.1697], ["Ge", 0.125, 0.125, 0.1273], ["Ge", 0.375, 0.375, 0.1273], ["Ge", 0.125, 0.625, 0.1273], ["Ge", 0.375, 0.875, 0.1273], ["Ge", 0.625, 0.125, 0.1273], ["Ge", 0.875, 0.375, 0.1273], ["Ge", 0.625, 0.625, 0.1273], ["Ge", 0.875, 0.875, 0.1273], ["Ge", 0.9936, 0.0068, 0.0841], ["Ge", 0.2528, 0.2498, 0.0814], ["Ge", 0.9981, 0.4982, 0.0834], ["Ge", 0.2538, 0.7486, 0.0865], ["Ge", 0.4966, 0.003, 0.0835], ["Ge", 0.7539, 0.2478, 0.0846], ["Ge", 0.5048, 0.4916, 0.0846], ["Ge", 0.7495, 0.7567, 0.0852], ["Ge", 0.1224, 0.373, 0.0378], ["Ge", 0.3863, 0.134, 0.0355], ["Ge", 0.1373, 0.8869, 0.0466], ["Ge", 0.3784, 0.6209, 0.0448], ["Ge", 0.6432, 0.3836, 0.0411], ["Ge", 0.9001, 0.1544, 0.0391], ["Ge", 0.6357, 0.8901, 0.042], ["Ge", 0.88, 0.6383, 0.0435], ["Ge", 0.0902, 0.2404, 0.9791], ["Ge", 0.2722, 0.978, 0.9977], ["Ge", 0.034, 0.7509, 0.0054], ["Ge", 0.2316, 0.53, 0.0002], ["Ge", 0.5353, 0.2482, 0.995], ["Ge", 0.7482, 0.0419, 0.0029], ["Ge", 0.4922, 0.7653, 0.0086], ["Ge", 0.7551, 0.5348, 0.9959], ["O", 0.5773, 0.5865, 0.6224], ["Hf", 0.6151, 0.7773, 0.7407], ["O", 0.0249, 0.9925, 0.7613], ["O", 0.1849, 0.8865, 0.5654], ["O", 0.5886, 0.0862, 0.6565], ["O", 0.6124, 0.0987, 0.449], ["Hf", 0.8598, 0.6829, 0.6924], ["Hf", 0.3418, 0.3077, 0.7588], ["O", 0.0543, 0.553, 0.776], ["O", 0.9369, 0.7828, 0.6517], ["O", 0.2769, 0.7152, 0.9001], ["O", 0.4777, 0.0178, 0.7866], ["O", 0.0417, 0.7594, 0.5264], ["O", 0.6285, 0.6394, 0.4384], ["O", 0.0445, 0.4546, 0.9283], ["O", 0.9582, 0.2663, 0.9476], ["Hf", 0.8932, 0.8615, 0.5137], ["O", 0.4403, 0.7647, 0.7538], ["O", 0.6417, 0.1375, 0.9764], ["Hf", 0.3891, 0.6177, 0.8602], ["O", 0.4479, 0.2923, 0.8712], ["Hf", 0.6402, 0.4856, 0.7954], ["O", 0.6474, 0.9818, 0.8539], ["O", 0.4214, 0.6173, 0.6938], ["Hf", 0.6029, 0.6093, 0.9232], ["O", 0.7975, 0.7187, 0.7483], ["O", 0.7317, 0.6424, 0.8826], ["O", 0.753, 0.6824, 0.9657], ["O", 0.4636, 0.2027, 0.7287], ["O", 0.8109, 0.5646, 0.813], ["O", 0.2516, 0.9187, 0.7993], ["O", 0.5359, 0.6267, 0.8184], ["O", 0.6957, 0.7924, 0.6841], ["O", 0.4613, 0.3048, 0.9541], ["O", 0.467, 0.5155, 0.9003], ["Hf", 0.4053, 0.7333, 0.4908], ["O", 0.2621, 0.1551, 0.7548], ["Hf", 0.8903, 0.1, 0.7416], ["O", 0.6431, 0.2028, 0.8916], ["O", 0.2432, 0.4918, 0.8766], ["O", 0.4237, 0.576, 0.4662], ["Hf", 0.072, 0.9731, 0.927], ["O", 0.7864, 0.9735, 0.9565], ["Hf", 0.577, 0.5305, 0.6782], ["O", 0.8112, 0.7739, 0.5667], ["O", 0.3222, 0.6213, 0.6093], ["O", 0.5097, 0.9122, 0.7067], ["O", 0.9002, 0.0223, 0.6878], ["O", 0.5061, 0.723, 0.9571], ["Hf", 0.1336, 0.8594, 0.7535], ["O", 0.4521, 0.8222, 0.6404], ["O", 0.7739, 0.2767, 0.6777], ["O", 0.4909, 0.8763, 0.4678], ["O", 0.1124, 0.6066, 0.4401], ["O", 0.8364, 0.0449, 0.8007], ["Hf", 0.8444, 0.3881, 0.7136], ["O", 0.9218, 0.4182, 0.4554], ["O", 0.9332, 0.9458, 0.8904], ["Hf", 0.3992, 0.5937, 0.7593], ["Hf", 0.3855, 0.0429, 0.7408], ["Hf", 0.8428, 0.7893, 0.9296], ["O", 0.8443, 0.804, 0.8309], ["O", 0.5036, 0.9816, 0.9295], ["O", 0.6506, 0.8622, 0.7899], ["Hf", 0.1262, 0.5681, 0.7195], ["O", 0.1229, 0.1218, 0.437], ["O", 0.0486, 0.8091, 0.8047], ["P", 0.2076, 0.6608, 0.6288], ["Hf", 0.6449, 0.0512, 0.7977], ["O", 0.9605, 0.9747, 0.4749], ["Hf", 0.6564, 0.0303, 0.9135], ["Hf", 0.9612, 0.9512, 0.829], ["P", 0.1811, 0.2042, 0.8418], ["O", 0.6987, 0.8499, 0.9045], ["O", 0.2617, 0.7088, 0.5334], ["O", 0.0153, 0.7336, 0.7298], ["Hf", 0.1396, 0.6047, 0.9128], ["O", 0.0646, 0.1474, 0.8335], ["P", 0.577, 0.2741, 0.8594], ["O", 0.361, 0.9203, 0.8656], ["Hf", 0.6195, 0.2131, 0.6943], ["P", 0.261, 0.9676, 0.8415], ["P", 0.1523, 0.7587, 0.5514], ["P", 0.7318, 0.878, 0.5749], ["Hf", 0.9261, 0.6877, 0.7879], ["O", 0.835, 0.4166, 0.9093], ["O", 0.988, 0.4084, 0.8428], ["O", 0.6437, 0.4875, 0.9622], ["O", 0.2013, 0.2527, 0.8834], ["O", 0.543, 0.3674, 0.6793], ["O", 0.152, 0.5691, 0.6558], ["O", 0.7036, 0.1112, 0.7406], ["O", 0.2389, 0.6971, 0.7343], ["O", 0.3755, 0.858, 0.9894], ["O", 0.9429, 0.2616, 0.7383], ["O", 0.5905, 0.5955, 0.7429], ["O", 0.2634, 0.794, 0.4602], ["O", 0.2592, 0.4513, 0.7371], ["O", 0.9603, 0.5267, 0.7025], ["Hf", 0.602, 0.9158, 0.652], ["O", 0.4976, 0.7045, 0.5389], ["O", 0.8127, 0.7746, 0.4707], ["O", 0.4686, 0.4244, 0.7782], ["O", 0.2282, 0.2712, 0.9592], ["O", 0.1498, 0.1037, 0.5549], ["O", 0.2722, 0.5058, 0.9502], ["O", 0.5051, 0.7467, 0.8821], ["O", 0.0746, 0.0866, 0.9705], ["O", 0.7525, 0.5423, 0.6834], ["O", 0.2241, 0.7737, 0.6525], ["O", 0.7681, 0.9479, 0.6145], ["O", 0.9745, 0.9585, 0.5678], ["P", 0.9287, 0.3973, 0.9408], ["O", 0.1434, 0.9513, 0.8652], ["O", 0.121, 0.688, 0.5917], ["Hf", 0.6622, 0.794, 0.8476], ["O", 0.2949, 0.5885, 0.809], ["O", 0.101, 0.0039, 0.6227], ["Hf", 0.8927, 0.5375, 0.8677], ["O", 0.2203, 0.3071, 0.8121], ["O", 0.7205, 0.3909, 0.7542], ["O", 0.6371, 0.3939, 0.8492], ["O", 0.0, 0.8428, 0.9611], ["O", 0.058, 0.6146, 0.8542], ["O", 0.7428, 0.9542, 0.5376], ["Hf", 0.4805, 0.698, 0.5958], ["Hf", 0.9374, 0.9457, 0.638], ["Hf", 0.3329, 0.3559, 0.9174], ["O", 0.586, 0.2063, 0.8196], ["O", 0.887, 0.4481, 0.9811], ["O", 0.9549, 0.6615, 0.9136], ["Hf", 0.134, 0.4784, 0.8241], ["O", 0.2641, 0.9258, 0.7169], ["O", 0.606, 0.848, 0.5901], ["P", 0.1035, 0.0026, 0.5762], ["Hf", 0.3635, 0.7901, 0.6942], ["Hf", 0.3979, 0.8465, 0.9228], ["O", 0.1319, 0.6492, 0.9794], ["O", 0.2815, 0.1052, 0.8367], ["O", 0.243, 0.9466, 0.9434]]}, "definitions": "The barrier for holes is the channel's valence edge less the insulator's, and that for electrons is the insulator's conduction edge less the channel's. By our own rule, the glass's valence edge passes over one filled level for every 20 anions, which in oxides usually puts it 0.2 to 0.7 eV under the highest, and with nitrogen can put it further. Its conduction edge passes over up to as many empty levels that are spread over fewer than ten atoms.", "run_times": ["r²SCAN and HSE06 on the channel's crystal in our DFT code (8 atoms): 44 s on 16 vCPUs (Intel Xeon).", "melt, quench and vibrations of the glass with PET-MAD, 6 runs (93 atoms): 1,009 to 1,897 s each on 4 vCPUs (AMD EPYC, Intel Xeon).", "r²SCAN relaxation of the glass in our DFT code, 6 runs (93 atoms): 113 to 845 s each on 16 vCPUs (AMD EPYC).", "levels of the glass in our DFT code, once with HSE06 and twice with dielectric-dependent PBE0, 6 runs (93 atoms): 370 to 1,429 s each on 16 vCPUs (AMD EPYC, Intel Xeon).", "melt and quench of the insulator on the channel with PET-MAD, 10 runs (228 atoms): 677 to 1,354 s each on 16 vCPUs (AMD EPYC, Intel Xeon).", "r²SCAN relaxation of the stack in our DFT code, 10 runs (228 atoms): 340 to 886 s each on 16 vCPUs (AMD EPYC, Intel Xeon)."]}